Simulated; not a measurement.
{"formula": "HgCdSe2", "space_group": "Pmn2_1", "property": "Raman spectrum", "method": {"name": "harmonic modes at Γ, from force constants by displacements in r²SCAN+rVV10, and Born charges and Raman tensors by perturbation theory in r²SCAN, with Placzek's formula for a powder's areas at 532 nm and 300 K, off resonance", "program": "The DFT code, with our own scripts for the modes, their symmetries and their areas", "known_error": "In our tests on 40 insulators, half of 110 measured Raman lines were met within 1.4%, and nine in ten within 7%."}, "notes": ["Strongest means of largest area. Widths aren't calculated, and a narrow line may stand taller.", "Only a few kinds of bond are examined in naming a mode's motion, so it may also stretch others.", "Stability away from Γ wasn't calculated.", "The remaining notes are on the crystal's structure and ground state.", "With spin–orbit coupling a gap in r²SCAN+rVV10 is usually too narrow, so it needn't be nearer the real one than the gap without."], "caution": "Some of these results are doubtful; see the notes after them.", "structure": {"cell": {"a": 4.333, "b": 8.648, "c": 6.125}, "sites": [["Hg", "2a", 0, 0.1281, 0], ["Cd", "2a", 0, 0.6259, -0.0004], ["Se", "2a", 0, 0.3781, 0.2531], ["Se", "2a", 0, 0.8751, 0.2482]], "relaxed_in": "r²SCAN+rVV10", "starting_structure": "a calculated one from the Alexandria database"}, "values": {"lines_allowed_by_symmetry": 21, "strongest_line_cm-1": null, "strongest_line_percent_of_area": null, "strongest_line_efficiency_1e-9_per_cm_per_sr": null, "total_efficiency_1e-9_per_cm_per_sr": null, "lines": [{"frequency_cm-1": 15, "symmetry": "A2", "area_percent_of_strongest": null, "kinetic_energy_and_motion": "Hg 84%"}, {"frequency_cm-1": 19, "symmetry": "A1", "area_percent_of_strongest": null, "kinetic_energy_and_motion": "Hg 69%, Se 16%"}, {"frequency_cm-1": 26, "symmetry": "B1", "area_percent_of_strongest": null, "kinetic_energy_and_motion": "Cd 37%, Hg 37%, Se 26%"}, {"frequency_cm-1": 35, "symmetry": "A2", "area_percent_of_strongest": null, "kinetic_energy_and_motion": "Cd 68%, Se 32%"}, {"frequency_cm-1": 39, "symmetry": "B2", "area_percent_of_strongest": null, "kinetic_energy_and_motion": "Hg 55%, Cd 27%, Se 18%"}, {"frequency_cm-1": 42, "symmetry": "A1", "area_percent_of_strongest": null, "kinetic_energy_and_motion": "Cd 51%, Hg 27%, Se 22%"}, {"frequency_cm-1": 88, "symmetry": "B2", "area_percent_of_strongest": null, "kinetic_energy_and_motion": "Hg 62%, Cd 23%"}, {"frequency_cm-1": 95, "symmetry": "A1", "area_percent_of_strongest": null, "kinetic_energy_and_motion": "Cd 46%, Hg 35%, Se 20%"}, {"frequency_cm-1": 122, "symmetry": "B2", "area_percent_of_strongest": null, "kinetic_energy_and_motion": "Cd 65%, Hg 26%"}, {"frequency_cm-1": 135, "symmetry": "B1", "area_percent_of_strongest": null, "kinetic_energy_and_motion": "Se 76%, Hg 20%; stretches Hg–Se"}, {"frequency_cm-1": 144, "symmetry": "B2", "area_percent_of_strongest": null, "kinetic_energy_and_motion": "Se 71%, Cd 18%; stretches Hg–Se"}, {"frequency_cm-1": 145, "symmetry": "A1", "area_percent_of_strongest": null, "kinetic_energy_and_motion": "Se 69%, Cd 19%; stretches Hg–Se"}, {"frequency_cm-1": 157, "symmetry": "A2", "area_percent_of_strongest": null, "kinetic_energy_and_motion": "Se 82%; stretches Hg–Se"}, {"frequency_cm-1": 165, "symmetry": "A1", "area_percent_of_strongest": null, "kinetic_energy_and_motion": "Se 89%; stretches Hg–Se"}, {"frequency_cm-1": 172, "symmetry": "B2", "area_percent_of_strongest": null, "kinetic_energy_and_motion": "Se 91%; stretches Hg–Se"}, {"frequency_cm-1": 174, "symmetry": "B1", "area_percent_of_strongest": null, "kinetic_energy_and_motion": "Se 65%, Cd 35%; stretches Cd–Se"}, {"frequency_cm-1": 175, "symmetry": "B2", "area_percent_of_strongest": null, "kinetic_energy_and_motion": "Se 85%; stretches Cd–Se"}, {"frequency_cm-1": 181, "symmetry": "A1", "area_percent_of_strongest": null, "kinetic_energy_and_motion": "Se 74%, Cd 26%; stretches Cd–Se"}, {"frequency_cm-1": 183, "symmetry": "A2", "area_percent_of_strongest": null, "kinetic_energy_and_motion": "Se 72%, Cd 28%; stretches Cd–Se"}, {"frequency_cm-1": 187, "symmetry": "B2", "area_percent_of_strongest": null, "kinetic_energy_and_motion": "Se 78%, Cd 20%; stretches Cd–Se"}, {"frequency_cm-1": 189, "symmetry": "A1", "area_percent_of_strongest": null, "kinetic_energy_and_motion": "Se 77%, Cd 20%; stretches Cd–Se"}], "optical_modes_by_where_symmetry_allows_them": {"Raman": "4A2", "Raman and infrared": "7A1 + 3B1 + 7B2"}, "mean_electronic_permittivity": null}, "ground_state": {"method": "r²SCAN+rVV10", "program": "dft", "energy_above_hull_meV_per_atom": 16, "magnetic_order": "none"}, "notes_on_the_results": {"notes": ["In r²SCAN+rVV10 the crystal has almost no gap, so any laser would be in resonance.", "In r²SCAN+rVV10 the least direct gap is only 0.11 eV, under our limit of 0.3 eV, below which the response to a field may not be converged.", "In r²SCAN+rVV10 the least direct gap is only 0.11 eV, under our limit of 0.7 eV, below which a response of third order depends strongly on the gap, and may not be converged. So the lines' areas, the permittivity and any longitudinal frequency are unsettled, and nothing that rests on them counts as a value.", "Its lines under 50 cm⁻¹ aren't counted among the strongest, in the shares or in the efficiencies. They lie close to the laser's own line, and their areas go nearly as the inverse square of an unsure frequency. As calculated, and in percent of the strongest line above 50 cm⁻¹, those areas are 661 at 15, 911 at 19, 374 at 26, 380 at 35, 141 at 39 and 224 at 42 cm⁻¹.", "By the unsettled areas, the line of largest area above 50 cm⁻¹, at 189 cm⁻¹ and of symmetry A1, has an efficiency of 1198 × 10⁻⁹ per cm and steradian, and 19% of the area of all the transverse lines above 50 cm⁻¹. Together, they have 6257 × 10⁻⁹ per cm and steradian.", "The line at 95 cm⁻¹ is 80% as strong as the strongest, so a small error could make them change places.", "In the vibration at 189 cm⁻¹, with the largest move of an atom taken as 0.1 Å, the first-order changes of length include −0.07 to +0.12 Å for Cd–Se (2.64 to 2.65 Å long) and −0.10 to +0.02 Å for Hg–Se (2.66 Å long).", "For the three strongest lines above 50 cm⁻¹ by the unsettled areas, the sites with at least 15% of the kinetic energy are: Se2 (41%), Se1 (36%) and Cd (20%) in the A1 line at 189 cm⁻¹; Cd (46%), Hg (35%) and Se2 (18%) in the A1 line at 95 cm⁻¹; Se2 (53%), Cd (19%) and Se1 (16%) in the A1 line at 145 cm⁻¹. An element's sites are numbered in the structure's order.", "With a least direct gap of only 0.11 eV in r²SCAN+rVV10, the Raman strengths are rough, and in our test a gap of 1.2 eV gave ZnO the wrong strongest line. They grow fast as a gap narrows, so any error in the gap shows in them, and a laser of 2.33 eV that is near the real gap, or above it, gives other strengths, by resonance.", "The lowest frequency is too near zero to tell whether the crystal would distort, since for such a vibration a real one under 20 cm⁻¹ can't be told from an imaginary one.", "Polar modes are given at their transverse frequencies, with only the Raman area that is scattered within about 15 cm⁻¹ of those. Their longitudinal and oblique waves scatter at other frequencies, up to 195 cm⁻¹, and are left out of the lines, the total and the shares.", "Spin–orbit coupling, which this spectrum leaves out, closes the crystal's calculated gap, and if it closes the real one these values don't hold.", "The remaining notes are on the crystal's structure and ground state.", "In r²SCAN+rVV10, a gap as narrow as this crystal's is often half the real one, or less."]}, "run_times": {"this_property": ["r²SCAN+rVV10 finite-difference Γ-point phonons with their ground state, 2 runs (8 atoms): 65 s (180 k-points) and 6.3 min (630 k-points) on 16 vCPUs.", "r²SCAN DFPT permittivity and Born charges with their ground state (8 atoms, 180 k-points, 1,936-point k-mesh for the density and further k-points of its own for the field's response): 2.0 min on 16 vCPUs (Intel Xeon).", "r²SCAN DFPT Raman tensors and χ⁽²⁾ with their ground state (8 atoms, 72 k-points, 1,936-point k-mesh for the density and further k-points of its own for the field's response): 21 min on 16 vCPUs (Intel Xeon).", "Together these used 8.2 vCPU-hours."]}}